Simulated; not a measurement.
{"formula": "NpSn2Cl8", "space_group": "C2/m", "property": "electric field gradients and quadrupole couplings", "method": {"name": "r²SCAN+rVV10", "program": "dft", "known_error": "In our tests on 74 crystals, none a known magnet or with a U, 83 quadrupole couplings lay typically 10% from the measured ones, but small ones can be far off, and in four salts with nearly degenerate d orbitals Fe's Mössbauer splittings were mostly 1.6 to 3 times too large."}, "notes": ["The gradients are for atoms at rest. Vzz is the tensor's principal value of largest size. A coupling is the size of eQVzz/h, for the isotope's tabulated quadrupole moment Q (Stone, IAEA, INDC(NDS)-0833, 2021). A site's number counts its element's sites in the structure's order.", "Spin–orbit coupling is left out, which can move the gradients at and beside Np and Sn. In our tests it moved some heavy elements' by next to nothing, and Bi's in Bi₂Se₃ by over half.", "The gradients are those of the magnetic state, whose order, uneven filling of the orbitals or slight distortion can give a site a gradient or an asymmetry that the structure's symmetry forbids. Where it makes a site's atoms differ, the largest is given. An NQR line leaves out the hyperfine field of that order, which would split it.", "The remaining notes are on the crystal's structure and ground state.", "A partly filled 5f shell has several states in r²SCAN, and a calculation can end in one that is up to 0.1 eV per atom above the lowest, with another gap and another ranking of the magnetic orders.", "The ground state's moments on neptunium are the spins alone, without the orbital moments that spin–orbit coupling brings. The real moments on neptunium, and their order, may be quite different, or they may vanish.", "r²SCAN puts the filled 5f levels of neptunium too high and the empty ones too low, so the real gap may be much wider than r²SCAN's, as it was by 1.5 to 2 eV in our tests of three dioxides.", "With spin–orbit coupling a gap in r²SCAN+rVV10 is usually too narrow, so it needn't be nearer the real one than the gap without.", "r²SCAN+rVV10 can choose the wrong magnetic order, or give one to a crystal that really has none."], "caution": "Some of these results are doubtful; see the notes after them.", "structure": {"cell": {"a": 11.882, "b": 8.881, "c": 6.352, "beta": 107.87}, "sites": [["Np", "2a", 0, 0, 0], ["Sn", "4i", 0.3443, 0, 0.5659], ["Cl", "4i", 0.1245, 0, 0.7387], ["Cl", "4i", 0.4239, 0, 0.2182], ["Cl", "8j", 0.1487, 0.2003, 0.2432]], "relaxed_in": "r²SCAN+rVV10", "starting_structure": "a calculated one from the Alexandria database"}, "values": {"sites": {"Np": {"Vzz_1e21_V_per_m2": null}, "Sn": {"Vzz_1e21_V_per_m2": -9.08, "asymmetry": 0.88}, "Cl1": {"Vzz_1e21_V_per_m2": 7.07, "asymmetry": 0.07, "Vzz_axis": "towards a neighbouring Np", "isotope": "35Cl", "quadrupole_coupling_size_MHz": 14.0, "highest_NQR_line_MHz": 6.98}, "Cl2": {"Vzz_1e21_V_per_m2": -8.44, "asymmetry": 0.5, "Vzz_axis": "along b", "isotope": "35Cl", "quadrupole_coupling_size_MHz": 16.7, "highest_NQR_line_MHz": 8.69}, "Cl3": {"Vzz_1e21_V_per_m2": -6.76, "asymmetry": 0.91, "Vzz_axis": "at 82° to its shortest bond (to Np)", "isotope": "35Cl", "quadrupole_coupling_size_MHz": 13.4, "highest_NQR_line_MHz": 7.53}}}, "ground_state": {"method": "r²SCAN+rVV10", "program": "dft", "energy_above_hull_meV_per_atom": 61, "magnetic_order": "ferromagnetic", "kind_of_order_is_decided_in_this_method": false}, "notes_on_the_results": {"notes": ["In 10²¹ V/m², Vzz comes out as −17.4 (asymmetry 0.88) at Np. That isn't given as a value, since the f shell may be partly filled, and this calculation can't be relied on for which of its orbitals are filled.", "By Löwdin's projections, Cl1's p orbital along the axis of Vzz holds 1.67 electrons, and the two across it 1.84 each on average; Cl2's p orbital along the axis of Vzz holds 1.92 electrons, and the two across it 1.75 each on average; Cl3's p orbital along the axis of Vzz holds 1.88 electrons, and the two across it 1.74 each on average. These counts move charge from anions to cations, so they compare only between sites with like neighbours, and to about 0.03 electron. In our tests an imbalance of under 0.2 electron followed the gradient poorly.", "Where the asymmetry is near 1, Vzz's sign and axis say little.", "The remaining notes are on the crystal's structure and ground state.", "The magnetic order is undecided, since the lowest states are too close to rank with confidence.", "The gap depends on the order: in r²SCAN+rVV10 and on the same k-points, another state, with opposed spins and no net moment, has a gap that is 0.06 eV wider."]}, "run_times": {"this_property": ["r²SCAN+rVV10 single point with electric field gradients (11 atoms, 120 k-points, spin-polarised): 38 s on 16 vCPUs (Intel Xeon).", "r²SCAN+rVV10 single point (11 atoms, 120 k-points, spin-polarised): 80 s on 16 vCPUs (Intel Xeon).", "Together these used 31 vCPU-minutes."]}}